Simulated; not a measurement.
{"formula": "Ba4SbTe2I", "space_group": "P2/m", "property": "Mössbauer parameters", "of": {"nucleus": "121Sb"}, "method": {"name": "r²SCAN+rVV10", "program": "dft", "known_error": "In our tests its isomer shifts missed 16 measured ones by 0.5 mm/s on average, and its quadrupole couplings missed 83 measured ones of various elements, three of them Sb's, by 10% in the median."}, "notes": ["The parameters are for atoms at rest. Velocities are for the γ ray of 37.13 keV. The coupling is eQVzz, for the ground level's tabulated quadrupole moment Q of −543 mb (Stone, IAEA, INDC(NDS)-0833, 2021).", "The isomer shift is against InSb, from the density at the nucleus by a straight line that is fitted to the measured shifts of 16 sites. In our tests that line put InSb itself at +0.47 mm/s, and not at zero. How well it ranks similar crystals hasn't been tested.", "Spin–orbit coupling is left out, which can move the gradients at and beside Sb, Te and I. In our tests it moved some heavy elements' by next to nothing, and Bi's in Bi₂Se₃ by over half.", "The remaining notes are on the crystal's structure and ground state.", "Without spin–orbit coupling, a narrow gap in r²SCAN+rVV10 of a compound of Sb, Te, Hg or Tl can be too wide as well as too narrow.", "With spin–orbit coupling a gap in r²SCAN+rVV10 is usually too narrow, so it needn't be nearer the real one than the gap without."], "structure": {"cell": {"a": 8.615, "b": 5, "c": 8.605, "beta": 109.04}, "sites": [["Ba", "2m", 0.2585, 0, 0.768], ["Ba", "2n", 0.2475, 0.5, 0.2381], ["Sb", "1a", 0, 0, 0], ["Te", "1e", 0.5, 0.5, 0], ["Te", "1g", 0.5, 0, 0.5], ["I", "1f", 0, 0.5, 0.5]], "relaxed_in": "r²SCAN+rVV10", "starting_structure": "a calculated one from the Alexandria database"}, "values": {"sites": {"Sb": {"isomer_shift_mm_per_s": 1.07, "quadrupole_coupling_mm_per_s": -1.56, "Vzz_1e21_V_per_m2": 3.56, "asymmetry": 0.14, "Vzz_axis": "at 42° to its shortest bond (to Ba)"}}}, "ground_state": {"method": "r²SCAN+rVV10", "program": "dft", "energy_above_hull_meV_per_atom": 23, "magnetic_order": "none"}, "notes_on_the_results": {"notes": ["By Löwdin's projections, Sb's valence shell holds 1.55 s and 4.08 p electrons, of which the p orbital along the axis of Vzz holds 1.36 electrons, and the two across it 1.36 each on average. These counts move charge from anions to cations, so they compare only between sites with like neighbours, and to about 0.03 electron. In our tests an imbalance of under 0.2 electron followed the gradient poorly. In a few test crystals an s electron was worth about −19 mm/s of shift, and a p electron +1."]}, "run_times": {"this_property": ["r²SCAN+rVV10 single point with electric field gradients (8 atoms, 120 k-points): 50 s on 4 vCPUs (Intel Xeon).", "r²SCAN+rVV10 single point (8 atoms, 120 k-points): 65 s on 4 vCPUs (Intel Xeon).", "Together these used 7.7 vCPU-minutes."]}}